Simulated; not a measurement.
{"formula": "Y3Mg2Zr2", "space_group": "Cmmm", "property": "orbital make-up of the electronic states", "method": {"name": "r²SCAN, with Löwdin's projections of the states", "program": "our DFT code", "known_error": "In our tests on 61 crystals, our DFT code and VASP agreed within 0.05 eV on a centre and 1 point on a share nine times in ten, but another choice of orbitals often changes a share by 10 to 60% of itself, and typically moves a centre by 0.1 eV, or by 0.3 for an early metal's d and 0.7 for a metal's p."}, "notes": ["Our DFT code projects the states on free atoms' orbitals, made orthogonal by Löwdin's method, and our own script averages over energy, so counts and shares are approximate.", "A shell's centre is the mean energy of the middle 80% of its filled states, over all its element's atoms, and its marks are the means around their 10% and 90% points. Its count includes its share of the bonds, so a formally empty shell has one too.", "Energies are from the Fermi level, and states are counted down to −17 eV. A shell may have gaps between its marks, so its centre is a mean and needn't be a level. Weight in a distant band can pull a mark far out, and the centre too.", "Densities of states are of both spins, and are converged to about 5%, except beside narrow peaks and in dips. Those at the Fermi level are averaged over about 0.1 eV, so beside a steep edge they take in its tail.", "The rest of the states lies in shells that aren't named, such as most elements' outer s, or in no orbital, as between the atoms. Most metals' empty p shells aren't projected on, so their neighbours' counts and shares take in part of that weight.", "The d shell of Y is wide enough to take in part of the neighbours' states, so its weight in the filled states and at the Fermi level can be too high."], "values": {"filled_shells": {"Y 4d": {"electrons_per_atom": 2.2, "centre_eV": -1.12, "lower_mark_eV": -2.5, "upper_mark_eV": -0.2}, "Zr 4d": {"electrons_per_atom": 3.2, "centre_eV": -1.21, "lower_mark_eV": -2.2, "upper_mark_eV": -0.3}}, "states_at_the_fermi_level_per_eV_per_atom": 0.72, "mean_states_per_eV_per_atom_in_ranges_from_the_fermi_level": {"−1.5 to 0 eV": 1.05, "−0.3 to 0 eV": 0.91, "0 to 0.3 eV": 0.89, "0 to 1.5 eV": 0.97}, "shares_at_the_fermi_level_percent": {"Y 4d": 50, "Zr 4d": 32, "the rest": 18}, "states_at_the_fermi_level_per_eV_per_atom_of_its_element": {"Y 4d": 0.85, "Zr 4d": 0.8}}, "structure": {"cell": {"a": 5.026, "b": 22.868, "c": 3.355}, "sites": [["Y", "2a", 0, 0, 0], ["Y", "4i", 0, 0.1514, 0], ["Mg", "4j", 0, 0.4256, 0.5], ["Zr", "4j", 0, 0.2754, 0.5]], "relaxed_in": "r²SCAN", "starting_structure": "a calculated one from the Alexandria database"}, "ground_state": {"method": "r²SCAN", "program": "our DFT code", "energy_above_hull_meV_per_atom": 93, "magnetic_order": "none", "kind_of_order_is_decided_in_this_method": false}, "notes_on_the_results": {"notes": ["Within 1.5 eV of the Fermi level the density of states, per eV and atom and averaged over about 0.1 eV, is highest (1.30) at −0.85 eV. Within 1.5 eV of the Fermi level it is lowest (0.72) at the Fermi level."]}, "run_times": {"this_property": ["Our DFT code, r²SCAN single point with density of states (7 atoms, 539 k-points, 3,920-point k-mesh for the density of states): 33 s on 16 vCPUs (AMD EPYC)."]}}